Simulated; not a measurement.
{"formula": "Ta2VCr3", "space_group": "R-3m", "property": "Bader charges", "method": {"name": "r²SCAN, with Bader's analysis of the density", "program": "our DFT code", "known_error": "In our tests on over 100 crystals, our DFT code's and VASP's mean charges of an element differed by 0.01 e in the median, and by about 0.3 e at most, in perchlorates, where our DFT code's match a calculation with all the electrons."}, "notes": ["A Bader charge is not an oxidation state: in a salt it's usually smaller, and in an alloy it also counts how the atoms share the space.", "Our own script averages the atoms' charges, and gives any maximum of the density on a bond between two like atoms of a non-metal or metalloid to those atoms.", "Electrons between the atoms, as in an electride, count as an atom's unless the density has a maximum there.", "The values leave out spin–orbit coupling.", "The remaining notes are on the crystal's structure and ground state.", "r²SCAN puts the magnetic metals Cr, Fe and Co too low in energy beside many of their compounds, so one that has been made can seem unstable, most of all where that element is among its competing phases."], "structure": {"cell": {"a": 4.89, "c": 12.13}, "sites": [["Ta", "6c", 0, 0, 0.376], ["V", "3a", 0, 0, 0], ["Cr", "9d", 0.5, 0, 0.5]], "relaxed_in": "r²SCAN", "starting_structure": "a calculated one from the Alexandria database"}, "values": {"mean_charges_e": {"Ta": 0.6, "V": 0.32, "Cr": -0.51}, "mean_basin_volumes_Å3": {"Ta": 15.9, "V": 11.4, "Cr": 13.5}}, "ground_state": {"method": "r²SCAN", "program": "our DFT code", "energy_above_hull_meV_per_atom": 21, "magnetic_order": "none"}, "run_times": {"this_property": ["Our DFT code, r²SCAN single point with Bader charges (6 atoms, 10×10×10 k-mesh): 27 s on 4 vCPUs (AMD EPYC)."]}}